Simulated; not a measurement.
{"property": "capture of carriers at a defect's level", "host": "wurtzite AlN", "formula": "AlN", "space_group": "P6_3mc", "defect": "S on a site of N next to an interstitial N", "symbol": "S_N–N_i", "level": "(-1/-2)", "method": "Every value is calculated by DFT, and not measured, in our plane-wave PAW DFT code. Each is under its method's name: the screened hybrid HSE06; DD-r²SCAN, which is r²SCAN with a share of 1/ε∞ = 0.236 of unscreened exact exchange; the middle-range hybrid HISS; or plain r²SCAN, whose gap is too narrow. The cell has 160 sites, on r²SCAN's lattice, with one mean-value k-point and smooth cutoffs centred on 480 eV (HSE06 and HISS) and 510 eV (DD-r²SCAN and r²SCAN). Each charge's start came from a search of many sites, shapes and spins in r²SCAN and HSE06, on an earlier build, or from further HSE06 relaxations that bettered it. HSE06 relaxed those starts. To find two states that a downhill path joins, one charge's structure is then given the other charge and relaxed. Each method relaxed both states at those spins, and followed each along the line through the minima, with closed shells kept unpolarised. Lower electronic states were searched for at both minima's structures, and not at the other points. The points take a looser SCF tolerance than the default, which moved a test's energy by under 0.2 meV. Where the carrier leaves its orbital on the defect, the difference of the two curves is extended as a straight line. Levels have Kumagai and Oba's correction (Phys. Rev. B 89, 195205), and count from that method's own band edges. The ions beyond the cell are added, as a second vibration that a point charge displaces, to the relaxation energies, Huang–Rhys factors, light, barriers and cross-sections. Cross-sections follow Alkauskas, Yan and Van de Walle (Phys. Rev. B 90, 075202), on each method's anharmonic curves. All take HSE06's electron–phonon coupling with the bands within 26 meV of the edge, uncorrected for the cell's charge, and a point charge's Sommerfeld factor at HSE06's harmonic mean mass. That analysis is by our own code. There is no spin–orbit coupling, dispersion term, vibrational entropy or narrowing of the gap by vibrations.", "lab_check": {"result": "This kind missed most of the marks that were set before it was compared with measurements. Only its levels passed. The figures are HSE06's, mostly for Si, Ge and GaN, and no gate oxide or silicon nitride was checked.", "levels": "Passed in HSE06 and DD-r²SCAN, and missed in the other two. 55 of 57 were found, and missed by 0.13 eV on average (10% of the gap), and by up to 0.67. DD-r²SCAN's missed by 0.13, HISS's by 0.18 and r²SCAN's by 0.28. Differences within a host missed by 0.14 eV, which is 90% of their mean size, though those over 0.2 eV had the right sign in 93% of pairs. The only three in oxides (Ga₂O₃ and ZnO) were all about 0.4 eV too shallow (34 to 71% of their depth). HSE06's gaps of GaN and AlN are 8% too narrow, and the other hybrids' 5 to 16% too wide. Oxides' gaps may be further off.", "relaxation_energies": "Missed. 20 were too large by 0.17 eV on average (53% of the measured mean), as an offset and not a factor, and the other hybrids' were larger still. In GaN about 0.07 eV of that comes from how the measured ones are defined. Changes within a host were good to 28%, and those over 0.1 eV had the right sign in 96% of pairs. Ten phonon energies were 37% too low, largely as they leave out the ions beyond the cell.", "light": "Missed. All 16 energies were too low, by 0.45 eV on average (17%; DD-r²SCAN's missed by 12% and HISS's by 11%) and by up to 1.3 in ZnO, though changes over 0.2 eV within a host all had the right sign. Ten widths in GaN were within 11% on average, but their order was unreliable.", "cross_sections": "Missed badly. 30 of 44 got a value. The 16 that release under three times their relaxation energy were off by a median factor of 10, and by up to 10⁵. The other 14 were off by a median factor of about 6,000, and by up to 10¹⁰ or more, nearly all too low, as were all 7 at attractive centres.", "barriers": "Missed. The cross-sections' own had a value for only 11, which missed by 0.02 eV on average, or as much as their size. Of the 16 classical barriers on the curves, 8 were under 0.1 eV, and the rest were 0.12 to 2.3 eV. So a high barrier or a small cross-section here doesn't show that the real capture is slow."}, "known_error": "A random sample, of 69 levels of 25 defects, was repeated in HSE06 in a cell about twice as large, at one k-point. In gaps over 2 eV the levels moved by 0.3% of the gap on average, the relaxation energies by 1.5% of their mean and the barriers by 5% of theirs. In narrower gaps those were 1.3%, 7% and 27%, the last mostly in a few cases. Cross-sections typically moved under twofold, but at worst by over 10⁵ (in Ge). By the later, fuller set of those repeats, about one in nine distances between the minima, and one in seven Huang–Rhys factors, moved by 10% or more. Searching 26 crossings in all coordinates changed their barriers by about 20% of their mean, and lowered 5 by over 0.1 eV. In a small cell, VASP's HSE06 repeated 172 sums of the two relaxation energies to 0.3% of their mean in the wider gaps, and to 0.5% in the narrower. In one more it ended in another electronic state, and was 55% higher. A barrier that rests on an extended curve is rough. Searching 61 defects again, with three times the random moves, found a lower state at 7 of their 183 stable charges (4%).", "definitions": "Q is the mass-weighted distance along the straight line from the higher charge's minimum (x = 0) to the lower's (x = 1). A charge's relaxation energy is its energy at the other's structure above its own minimum. Its phonon energy is from the cell's curvature along Q about that minimum, and its Huang–Rhys factor counts the phonons in its relaxation. A barrier on the curves is the least classical energy at which the two states meet, with the carrier at its band's edge. Tunnelling or a crossing off the line can make a real activation energy far lower, and a repulsive centre's field adds to it. Marcus's is (released − λ)²/4λ, for the mean relaxation energy λ, where the two are within twofold. A capture is inverted if it releases more than the final charge's relaxation energy. Light's energies are vertical ones, between the level and that band's edge. They're given where they lie in the gap and both charges keep the carrier on the defect, and don't show that it glows. A width is at half height, for a Gaussian. It takes one vibration along the line for all those in the cell, and so is narrower than they would give wherever soft and stiff ones both take part. A cross-section is for direct capture by many phonons alone, into one final structure, and is the coefficient over √(3kT/m), with the density-of-states mass. It leaves out capture through excited or hydrogen-like states, other vibrations, Auger capture and light, so a real one can be far larger. The carrier is taken to be in its band, though many oxides trap holes by themselves. A host's atom between the sites, with an empty site beside it, has sometimes just swung aside by about 1 Å, with its bonds whole. A small v is a vacancy.", "notes_with_values_in_HSE06_unless_they_name_another_method": ["Some of these results are doubtful; see the notes after them."], "band_gap_eV": {"HSE06": 5.59, "DD-r²SCAN": 6.65, "HISS": 6.62, "r²SCAN": 4.91}, "level_above_valence_band_eV": {"HSE06": 4.32, "DD-r²SCAN": 4.89, "HISS": 4.79, "r²SCAN": 3.84}, "distance_between_the_minima_u½Å": {"HSE06": 1.9, "DD-r²SCAN": 1.96, "HISS": 1.96, "r²SCAN": 1.9}, "longest_move_of_an_atom_Å": {"HSE06": 0.24, "DD-r²SCAN": 0.25, "HISS": 0.25, "r²SCAN": 0.24}, "part_of_each_relaxation_energy_from_ions_beyond_the_cell_eV": 0.2, "states": [{"charge": -1, "net_spin_μB": 1, "structure_in_HSE06": "One S lies between the sites, with 3 N at 2.04 to 2.60 Å and 5 Al at 2.08 to 2.63 Å. One N lies between the sites, with 4 Al at 1.79 to 1.95 Å and 1 S at 2.04 Å. A 4-fold site of N is empty, 1.10 Å from the S and 1.03 Å from the N. Those two atoms are 2.05 Å apart. Of the host's other atoms, these have drawn together: Al–N from 3.08 to 2.14 Å.", "relaxation_energy_eV": {"HSE06": 1.22, "DD-r²SCAN": 1.3, "HISS": 1.35, "r²SCAN": 1.16}, "phonon_energy_meV": {"HSE06": 48, "DD-r²SCAN": 49, "HISS": 50, "r²SCAN": 47}, "Huang_Rhys_factor": {"HSE06": 23.0, "DD-r²SCAN": 24.0, "HISS": 25.0, "r²SCAN": 22.0}}, {"charge": -2, "net_spin_μB": 0, "structure_in_HSE06": "One S lies between the sites, with 5 Al at 2.06 to 2.40 Å and 4 N at 2.35 to 2.67 Å. One N lies between the sites, with 4 Al at 1.76 to 1.88 Å. A 4-fold site of N is empty, 1.32 Å from the S and 1.15 Å from the N. Those two atoms are 2.35 Å apart. Of the host's other atoms, these have drawn together: Al–N from 3.08 to 2.15 Å.", "relaxation_energy_eV": {"HSE06": 1.38, "DD-r²SCAN": 1.47, "HISS": 1.53, "r²SCAN": 1.32}, "phonon_energy_meV": {"HSE06": 54, "DD-r²SCAN": 55, "HISS": 56, "r²SCAN": 53}, "Huang_Rhys_factor": {"HSE06": 23.0, "DD-r²SCAN": 25.0, "HISS": 26.0, "r²SCAN": 23.0}}], "electron_capture": {"reaction": "S_N–N_i(-1) + e⁻ → S_N–N_i(-2)", "centre": "repulsive", "energy_released_eV": {"HSE06": 1.27, "DD-r²SCAN": 1.76, "HISS": 1.83, "r²SCAN": 1.07}, "barrier_on_the_curves_eV": {"HSE06": 0.0, "DD-r²SCAN": 0.01, "HISS": 0.01, "r²SCAN": 0.01}, "Marcus's_barrier_eV": {"HSE06": 0.0, "DD-r²SCAN": 0.02, "HISS": 0.03, "r²SCAN": 0.01}, "emitted_light_eV": {"DD-r²SCAN": 0.29, "HISS": 0.3}, "absorbed_light_that_frees_the_carrier_eV": {"HSE06": 2.49, "DD-r²SCAN": 3.07, "HISS": 3.17, "r²SCAN": 2.23}, "direct_multiphonon_cross_section_at_300_K_cm²": {"HSE06": 1.3e-17, "DD-r²SCAN": 1.2e-17, "HISS": 1.2e-17, "r²SCAN": 9.8e-18}, "its_range_among_the_hybrids_in_decades": 0.0, "in_HSE06": {"coupling_eV_per_u½Å": 0.024, "coupling_taken_at": "S_N–N_i(-2)", "Sommerfeld_factor_at_300_K": 0.0077, "coefficient_at_300_K_cm³_per_s": 2.9e-10, "cross_section_cm²": {"150 K": 3.6e-18, "450 K": 2.2e-17}, "its_activation_energy_near_300_K_eV": 0.04}}, "hole_capture": {"reaction": "S_N–N_i(-2) + h⁺ → S_N–N_i(-1)", "centre": "attractive", "energy_released_eV": {"HSE06": 4.32, "DD-r²SCAN": 4.89, "HISS": 4.79, "r²SCAN": 3.84}, "barrier_rests_on_an_extended_curve_in": "HSE06, DD-r²SCAN and HISS", "barrier_on_the_curves_eV": {"HSE06": "over 2.5", "DD-r²SCAN": "over 2.5", "HISS": "over 2.5", "r²SCAN": "not found, as too few points count"}, "Marcus's_barrier_eV": {"HSE06": 1.76, "DD-r²SCAN": 2.2, "HISS": 1.95, "r²SCAN": 1.36}, "emitted_light_eV": {"HSE06": 3.1, "DD-r²SCAN": 3.58, "HISS": 3.44, "r²SCAN": 2.68}, "its_width_at_0_K_eV": {"HSE06": 0.6, "DD-r²SCAN": 0.62, "HISS": 0.64, "r²SCAN": 0.58}, "absorbed_light_that_frees_the_carrier_eV": {"DD-r²SCAN": 6.36, "HISS": 6.32}, "doubts_on_the_cross_section": "In HSE06 the capture releases over three times its relaxation energy, where one vibration gives far too little, and other routes usually take over. An attractive centre often captures much faster through its hydrogen-like states.", "direct_multiphonon_cross_section_at_300_K_cm²": {"HSE06": "under 1e-24", "DD-r²SCAN": "under 1e-24", "HISS": "under 1e-24"}, "in_HSE06": {"coupling_eV_per_u½Å": 0.023, "coupling_taken_at": "S_N–N_i(-1)", "Sommerfeld_factor_at_300_K": 32.0}}, "agreement_between_methods": {"the_level_lies": {"in the gap's upper half": "HSE06, DD-r²SCAN, HISS and r²SCAN"}, "the_lower_barrier_on_the_curves_is": {"the electron's": "HSE06, DD-r²SCAN and HISS"}, "the_electron's_capture_is": {"not inverted": "HSE06 and r²SCAN", "inverted": "DD-r²SCAN and HISS"}, "the_hole's_capture_is": {"inverted": "HSE06, DD-r²SCAN, HISS and r²SCAN"}, "range_of_λ_among_the_hybrids_as_percent_of_its_mean": 10}, "atoms_in_HSE06": {"orbital_that_takes_the_carrier": "By Löwdin's projections at x = 0.5 and one k-point, which can make like atoms differ, it has 40% on N1 (mostly p), 28% on S1 (mostly p) and 5% on N2 (mostly p), and 2% on the half of the atoms that is furthest from the defect.", "bonds_and_near_distances_that_change_most_Å_from_-1_to_-2": ["S1–N1 2.045 → 2.347", "Al6–S1 2.629 → 2.398", "Al7–S1 2.630 → 2.404", "Al4–N1 1.951 → 1.836", "Al3–N1 1.941 → 1.882", "Al2–N1 1.937 → 1.879"], "columns": "atom | place at x = 0, in Å from the defect's middle | move to x = 1, in Å | moments at x = 0 and 1, in μB | Bader charges likewise", "nearest_atoms": ["S1 | -0.46 -0.26 -0.90 | -0.18 -0.11 -0.11 | 0.29 0.00 | -1.35 -1.74", "N1 | 0.29 0.16 0.96 | 0.01 0.01 0.12 | 0.35 0.00 | -2.06 -2.41", "Al1 | 1.82 1.06 0.71 | -0.02 -0.01 0.06 | 0.01 0.00 | 2.48 2.47", "Al2 | 0.16 -1.75 0.68 | -0.02 0.09 -0.01 | 0.02 0.00 | 2.49 2.48", "Al3 | -1.43 1.02 0.68 | 0.07 -0.06 -0.01 | 0.02 0.00 | 2.49 2.48", "Al4 | 0.17 0.10 2.91 | 0.04 0.02 0.00 | 0.03 0.00 | 2.50 2.50", "Al5 | 0.17 0.10 -2.85 | -0.03 -0.02 -0.01 | 0.03 0.00 | 2.48 2.47", "N2 | 1.85 1.08 2.62 | 0.08 0.05 0.07 | 0.04 0.00 | -2.45 -2.47", "Al6 | -1.33 -2.52 -1.92 | 0.00 0.04 0.01 | 0.02 0.00 | 2.48 2.48", "Al7 | -2.85 0.10 -1.92 | 0.03 -0.02 0.01 | 0.02 0.00 | 2.48 2.48"]}, "curves_in_HSE06": {"columns": "x | Q in u½Å | the cell's energy in eV above its own minimum, of S_N–N_i(-1) | of S_N–N_i(-2). Brackets mark a point that the curve leaves out, as one charge's electrons are changing their state there or before it, and a dash one that wasn't obtained.", "points": ["-1.82 | -3.47 | 2.764 | –", "-1.26 | -2.40 | 1.352 | (3.878)", "-0.79 | -1.49 | 0.575 | (3.061)", "-0.37 | -0.70 | 0.135 | 2.069", "0.00 | 0.00 | 0.000 | 1.178", "0.25 | 0.48 | 0.064 | 0.681", "0.50 | 0.95 | 0.257 | 0.309", "0.75 | 1.43 | 0.577 | 0.079", "1.00 | 1.90 | 1.020 | 0.000", "1.34 | 2.54 | 1.799 | 0.145", "1.68 | 3.19 | 2.794 | 0.607", "2.02 | 3.85 | (3.972) | 1.410", "2.38 | 4.53 | (5.401) | 2.614"]}, "host_crystal": {"primitive_cell_Å": ["3.1071 0.0000 0.0000", "-1.5536 2.6908 0.0000", "0.0000 0.0000 4.9789"], "supercell_matrix": [[-4, 0, 0], [1, -2, 2], [2, 5, 0]], "nearest_image_Å": 12.4, "means_over_directions_in_r²SCAN": {"optical_permittivity": 4.24, "static_permittivity": 8.23, "mean_longitudinal_optical_phonon_meV": 113}, "masses_of_one_band_and_valley_in_HSE06": {"electron": {"density_of_states": 0.3, "harmonic_mean": 0.3}, "hole": {"density_of_states": 1.6, "harmonic_mean": 0.64}}}, "notes_on_the_results": {"notes_with_values_in_HSE06_unless_they_name_another_method": ["In S_N–N_i(-1), S has left its site.", "S_N–N_i(-1) is never the lowest charge (a negative U), by at least 0.92 eV: 0 and -2 are equal at 4.67 eV from the valence band's edge.", "This S_N–N_i(-2) lies 0.56 eV above the lowest that was found at that charge, and so is metastable. The level between the two charges' lowest states is at 3.76 eV from the valence band's edge.", "In S_N–N_i(-2), S has left its site."]}, "run_times": ["HSE06 relaxation and search for lower electronic states in our DFT code, 4 runs (161 atoms): 15 to 28 s each on one H100.", "HSE06 in our DFT code: both charges' relaxations, the points of both curves, and the searches for lower electronic states (161 atoms): 125 s on one H100.", "HSE06 relaxation of the perfect supercell, and band edges in the primitive cell, in our DFT code (160 atoms): 16 s on one H200.", "HSE06 electron–phonon couplings with the band edges in our DFT code (161 atoms): 75 s on one H100.", "DD-r²SCAN in our DFT code: both charges' relaxations, the points of both curves, and the searches for lower electronic states (161 atoms): 160 s on one H100.", "DD-r²SCAN relaxation of the perfect supercell, and band edges in the primitive cell, in our DFT code (160 atoms): 17 s on one H200.", "HISS in our DFT code: both charges' relaxations, the points of both curves, and the searches for lower electronic states (161 atoms): 149 s on one H100.", "HISS relaxation of the perfect supercell, and band edges in the primitive cell, in our DFT code (160 atoms): 34 s on one H200.", "r²SCAN in our DFT code: both charges' relaxations, the points of both curves, and the searches for lower electronic states (161 atoms): 433 s on 32 vCPUs (Intel Xeon 6975P-C).", "r²SCAN relaxation of the perfect supercell, and band edges in the primitive cell, in our DFT code (160 atoms): 12 s on one H200."]}